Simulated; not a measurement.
{"series": "On surfaces of ZnF₂, a metal atom takes 1 Cl in exchange for the surface's halide", "what_changes": "the face or the site", "about": "These values are gathered from the members' own records, and the series may have further members that aren't given here. A pair of members is compared in the methods that have both. The methods disagree on it if two put it in opposite orders, each by more than any stated margin, and it's otherwise too close to tell if one is within that margin. Signs are counted likewise. A percentage is null where the mean size is within the margin. Agreement between methods doesn't show that they're right.", "quantities": [{"quantity": "the energy to take up the last ligand from its acid, in eV", "methods_and_checks": ["A model of a step in thermal atomic layer etching. Materials and reagents are varied systematically, so this pair needn't be a known or workable etch. Each value is the energy of its equation's right side less the left, so a large positive one is a very unfavourable step. What isn't in square brackets is a gas. Each gas is the one written molecule, though some would condense or form dimers, as those of Al and Ga do strongly. Plane-wave PAW DFT, with no zero-point terms. Learned potentials proposed the structures, r²SCAN+rVV10 converged them, and any other method is a single point on those. RPBE has no dispersion term, so can put a state that dispersion binds, as it does a large adsorbed molecule, far too high. This sort missed our check against the temperatures at which chlorosilanes and TiCl₄ begin to etch fluoride powders, which tests only an order. Over 17 cases, the energy of an atom's whole removal from one flat face in r²SCAN+rVV10 put 28 of 38 like pairs (74%) in the measured order, where the mark was 75% and chance gives 50%. Those cases rest on seven slabs, and no other ligand or sort of surface was tested. With two or more ligands on the atom, one search alone can miss a far lower form. "], "members": [{"member": "ZnF₂(101)", "note": "[surface] + HCl → [Zn with 1 Cl] + HF.", "r²SCAN+rVV10": -0.4, "HSE06-D3(BJ)": -0.5, "rev-vdW-DF2": -0.39, "RPBE": -0.24, "ωB97M-V": -0.39}, {"member": "ZnF₂(110)", "note": "[surface] + HCl → [Zn with 1 Cl] + HF.", "r²SCAN+rVV10": -0.25, "HSE06-D3(BJ)": -0.3, "rev-vdW-DF2": -0.29, "RPBE": -0.08, "ωB97M-V": -0.29}, {"member": "ZnF₂(110) with one added ZnF₂ unit", "note": "[surface] + HCl → [Zn with 1 Cl] + HF.", "r²SCAN+rVV10": -0.41, "HSE06-D3(BJ)": -0.53, "rev-vdW-DF2": -0.43, "ωB97M-V": -0.42}]}, {"quantity": "the energy for the atom to leave with its ligands, in eV", "methods_and_checks": ["A model of a step in thermal atomic layer etching. Materials and reagents are varied systematically, so this pair needn't be a known or workable etch. Each value is the energy of its equation's right side less the left, so a large positive one is a very unfavourable step. What isn't in square brackets is a gas. Each gas is the one written molecule, though some would condense or form dimers, as those of Al and Ga do strongly. Plane-wave PAW DFT, with no zero-point terms. Learned potentials proposed the structures, r²SCAN+rVV10 converged them, and any other method is a single point on those. RPBE has no dispersion term, so can put a state that dispersion binds, as it does a large adsorbed molecule, far too high. This sort missed our check against the temperatures at which chlorosilanes and TiCl₄ begin to etch fluoride powders, which tests only an order. Over 17 cases, the energy of an atom's whole removal from one flat face in r²SCAN+rVV10 put 28 of 38 like pairs (74%) in the measured order, where the mark was 75% and chance gives 50%. Those cases rest on seven slabs, and no other ligand or sort of surface was tested. With two or more ligands on the atom, one search alone can miss a far lower form. "], "members": [{"member": "ZnF₂(101)", "note": "[Zn with 1 Cl] → [vacancy] + ZnFCl.", "r²SCAN+rVV10": 3.46, "HSE06-D3(BJ)": 3.25, "rev-vdW-DF2": 2.77, "RPBE": 1.67, "ωB97M-V": 3.31}, {"member": "ZnF₂(110)", "note": "[Zn with 1 Cl] → [vacancy] + ZnFCl. In r²SCAN+rVV10 the vacancy can heal by 0.7 eV.", "r²SCAN+rVV10": 3.61, "HSE06-D3(BJ)": 3.16, "rev-vdW-DF2": 2.76, "RPBE": 1.29, "ωB97M-V": 3.45}, {"member": "ZnF₂(110) with one added ZnF₂ unit", "note": "[Zn with 1 Cl] → [vacancy] + ZnFCl.", "r²SCAN+rVV10": 2.3, "HSE06-D3(BJ)": 1.95, "rev-vdW-DF2": 1.6, "RPBE": 0.43, "ωB97M-V": 2.14}], "agreement": {"margin": 0.03, "all methods but RPBE": {"on_each_member's_sign": {"agree": 3, "disagree": 0}, "on_each_pair's_order": {"agree": 2, "disagree": 1}}, "all methods": {"on_each_member's_sign": {"agree": 3, "disagree": 0}, "on_each_pair's_order": {"agree": 2, "disagree": 1}}, "HSE06-D3(BJ) against r²SCAN+rVV10": {"on_each_member's_sign": {"agree": 3, "disagree": 0}, "on_each_pair's_order": {"agree": 2, "disagree": 1}, "mean_difference": -0.337, "mean_absolute_difference_as_percent_of_the_mean_size": 10.8, "mean_absolute_difference_in_changes_between_members_as_percent_of_their_mean_size": 18.3}, "rev-vdW-DF2 against r²SCAN+rVV10": {"on_each_member's_sign": {"agree": 3, "disagree": 0}, "on_each_pair's_order": {"agree": 2, "disagree": 0, "too_close_to_tell": 1}, "mean_difference": -0.747, "mean_absolute_difference_as_percent_of_the_mean_size": 23.9, "mean_absolute_difference_in_changes_between_members_as_percent_of_their_mean_size": 12.2}, "ωB97M-V against r²SCAN+rVV10": {"on_each_member's_sign": {"agree": 3, "disagree": 0}, "on_each_pair's_order": {"agree": 3, "disagree": 0}, "mean_difference": -0.157, "mean_absolute_difference_as_percent_of_the_mean_size": 5.0, "mean_absolute_difference_in_changes_between_members_as_percent_of_their_mean_size": 0.8}, "RPBE against r²SCAN+rVV10": {"on_each_member's_sign": {"agree": 3, "disagree": 0}, "on_each_pair's_order": {"agree": 2, "disagree": 1}, "mean_difference": -1.99, "mean_absolute_difference_as_percent_of_the_mean_size": 63.8, "mean_absolute_difference_in_changes_between_members_as_percent_of_their_mean_size": 40.5}}}, {"quantity": "the energy of the whole removal from this site, in eV", "methods_and_checks": ["A model of a step in thermal atomic layer etching. Materials and reagents are varied systematically, so this pair needn't be a known or workable etch. Each value is the energy of its equation's right side less the left, so a large positive one is a very unfavourable step. What isn't in square brackets is a gas. Each gas is the one written molecule, though some would condense or form dimers, as those of Al and Ga do strongly. Plane-wave PAW DFT, with no zero-point terms. Learned potentials proposed the structures, r²SCAN+rVV10 converged them, and any other method is a single point on those. RPBE has no dispersion term, so can put a state that dispersion binds, as it does a large adsorbed molecule, far too high. This sort missed our check against the temperatures at which chlorosilanes and TiCl₄ begin to etch fluoride powders, which tests only an order. Over 17 cases, the energy of an atom's whole removal from one flat face in r²SCAN+rVV10 put 28 of 38 like pairs (74%) in the measured order, where the mark was 75% and chance gives 50%. Those cases rest on seven slabs, and no other ligand or sort of surface was tested. With two or more ligands on the atom, one search alone can miss a far lower form. "], "members": [{"member": "ZnF₂(101)", "note": "[surface] + HCl → [vacancy] + ZnFCl + HF.", "r²SCAN+rVV10": 3.05, "HSE06-D3(BJ)": 2.75, "rev-vdW-DF2": 2.38, "RPBE": 1.43, "ωB97M-V": 2.92}, {"member": "ZnF₂(110)", "note": "[surface] + HCl → [vacancy] + ZnFCl + HF. In r²SCAN+rVV10 the vacancy can heal by 0.7 eV.", "r²SCAN+rVV10": 3.36, "HSE06-D3(BJ)": 2.86, "rev-vdW-DF2": 2.48, "RPBE": 1.2, "ωB97M-V": 3.17}, {"member": "ZnF₂(110) with one added ZnF₂ unit", "note": "[surface] + HCl → [vacancy] + ZnFCl + HF.", "r²SCAN+rVV10": 1.89, "HSE06-D3(BJ)": 1.42, "rev-vdW-DF2": 1.17, "RPBE": 0.1, "ωB97M-V": 1.72}], "agreement": {"margin": 0.03, "all methods but RPBE": {"on_each_member's_sign": {"agree": 3, "disagree": 0}, "on_each_pair's_order": {"agree": 3, "disagree": 0}}, "all methods": {"on_each_member's_sign": {"agree": 3, "disagree": 0}, "on_each_pair's_order": {"agree": 2, "disagree": 1}}, "HSE06-D3(BJ) against r²SCAN+rVV10": {"on_each_member's_sign": {"agree": 3, "disagree": 0}, "on_each_pair's_order": {"agree": 3, "disagree": 0}, "mean_difference": -0.423, "mean_absolute_difference_as_percent_of_the_mean_size": 15.3, "mean_absolute_difference_in_changes_between_members_as_percent_of_their_mean_size": 13.6}, "rev-vdW-DF2 against r²SCAN+rVV10": {"on_each_member's_sign": {"agree": 3, "disagree": 0}, "on_each_pair's_order": {"agree": 3, "disagree": 0}, "mean_difference": -0.757, "mean_absolute_difference_as_percent_of_the_mean_size": 27.3, "mean_absolute_difference_in_changes_between_members_as_percent_of_their_mean_size": 14.3}, "ωB97M-V against r²SCAN+rVV10": {"on_each_member's_sign": {"agree": 3, "disagree": 0}, "on_each_pair's_order": {"agree": 3, "disagree": 0}, "mean_difference": -0.163, "mean_absolute_difference_as_percent_of_the_mean_size": 5.9, "mean_absolute_difference_in_changes_between_members_as_percent_of_their_mean_size": 4.1}, "RPBE against r²SCAN+rVV10": {"on_each_member's_sign": {"agree": 3, "disagree": 0}, "on_each_pair's_order": {"agree": 2, "disagree": 1}, "mean_difference": -1.86, "mean_absolute_difference_as_percent_of_the_mean_size": 67.1, "mean_absolute_difference_in_changes_between_members_as_percent_of_their_mean_size": 36.7}}}, {"quantity": "the energy to take up the last ligand from another reagent, in eV", "methods_and_checks": ["A model of a step in thermal atomic layer etching. Materials and reagents are varied systematically, so this pair needn't be a known or workable etch. Each value is the energy of its equation's right side less the left, so a large positive one is a very unfavourable step. What isn't in square brackets is a gas. Each gas is the one written molecule, though some would condense or form dimers, as those of Al and Ga do strongly. Plane-wave PAW DFT, with no zero-point terms. Learned potentials proposed the structures, r²SCAN+rVV10 converged them, and any other method is a single point on those. RPBE has no dispersion term, so can put a state that dispersion binds, as it does a large adsorbed molecule, far too high. This sort missed our check against the temperatures at which chlorosilanes and TiCl₄ begin to etch fluoride powders, which tests only an order. Over 17 cases, the energy of an atom's whole removal from one flat face in r²SCAN+rVV10 put 28 of 38 like pairs (74%) in the measured order, where the mark was 75% and chance gives 50%. Those cases rest on seven slabs, and no other ligand or sort of surface was tested. With two or more ligands on the atom, one search alone can miss a far lower form. "], "members": [{"member": "ZnF₂(101)", "note": "[surface] + SiCl₄ → [Zn with 1 Cl] + SiFCl₃.", "r²SCAN+rVV10": -0.95, "HSE06-D3(BJ)": -0.93, "rev-vdW-DF2": -0.87, "RPBE": -0.7, "ωB97M-V": -0.91}, {"member": "ZnF₂(110)", "note": "[surface] + SiCl₄ → [Zn with 1 Cl] + SiFCl₃.", "r²SCAN+rVV10": -0.8, "HSE06-D3(BJ)": -0.74, "rev-vdW-DF2": -0.77, "RPBE": -0.55, "ωB97M-V": -0.81}, {"member": "ZnF₂(110) with one added ZnF₂ unit", "note": "[surface] + SiCl₄ → [Zn with 1 Cl] + SiFCl₃.", "r²SCAN+rVV10": -0.95, "HSE06-D3(BJ)": -0.96, "rev-vdW-DF2": -0.91, "ωB97M-V": -0.95}]}, {"quantity": "the energy of the whole removal from this site by that reagent, in eV", "methods_and_checks": ["A model of a step in thermal atomic layer etching. Materials and reagents are varied systematically, so this pair needn't be a known or workable etch. Each value is the energy of its equation's right side less the left, so a large positive one is a very unfavourable step. What isn't in square brackets is a gas. Each gas is the one written molecule, though some would condense or form dimers, as those of Al and Ga do strongly. Plane-wave PAW DFT, with no zero-point terms. Learned potentials proposed the structures, r²SCAN+rVV10 converged them, and any other method is a single point on those. RPBE has no dispersion term, so can put a state that dispersion binds, as it does a large adsorbed molecule, far too high. This sort missed our check against the temperatures at which chlorosilanes and TiCl₄ begin to etch fluoride powders, which tests only an order. Over 17 cases, the energy of an atom's whole removal from one flat face in r²SCAN+rVV10 put 28 of 38 like pairs (74%) in the measured order, where the mark was 75% and chance gives 50%. Those cases rest on seven slabs, and no other ligand or sort of surface was tested. With two or more ligands on the atom, one search alone can miss a far lower form. "], "members": [{"member": "ZnF₂(101)", "note": "[surface] + SiCl₄ → [vacancy] + ZnFCl + SiFCl₃.", "r²SCAN+rVV10": 2.51, "HSE06-D3(BJ)": 2.32, "rev-vdW-DF2": 1.9, "RPBE": 0.97, "ωB97M-V": 2.4}, {"member": "ZnF₂(110)", "note": "[surface] + SiCl₄ → [vacancy] + ZnFCl + SiFCl₃. In r²SCAN+rVV10 the vacancy can heal by 0.7 eV.", "r²SCAN+rVV10": 2.82, "HSE06-D3(BJ)": 2.42, "rev-vdW-DF2": 2.0, "RPBE": 0.74, "ωB97M-V": 2.64}, {"member": "ZnF₂(110) with one added ZnF₂ unit", "note": "[surface] + SiCl₄ → [vacancy] + ZnFCl + SiFCl₃.", "r²SCAN+rVV10": 1.35, "HSE06-D3(BJ)": 0.99, "rev-vdW-DF2": 0.69, "RPBE": -0.36, "ωB97M-V": 1.19}], "agreement": {"margin": 0.03, "all methods but RPBE": {"on_each_member's_sign": {"agree": 3, "disagree": 0}, "on_each_pair's_order": {"agree": 3, "disagree": 0}}, "all methods": {"on_each_member's_sign": {"agree": 2, "disagree": 1}, "on_each_pair's_order": {"agree": 2, "disagree": 1}}, "HSE06-D3(BJ) against r²SCAN+rVV10": {"on_each_member's_sign": {"agree": 3, "disagree": 0}, "on_each_pair's_order": {"agree": 3, "disagree": 0}, "mean_difference": -0.317, "mean_absolute_difference_as_percent_of_the_mean_size": 14.2, "mean_absolute_difference_in_changes_between_members_as_percent_of_their_mean_size": 14.3}, "rev-vdW-DF2 against r²SCAN+rVV10": {"on_each_member's_sign": {"agree": 3, "disagree": 0}, "on_each_pair's_order": {"agree": 3, "disagree": 0}, "mean_difference": -0.697, "mean_absolute_difference_as_percent_of_the_mean_size": 31.3, "mean_absolute_difference_in_changes_between_members_as_percent_of_their_mean_size": 14.3}, "ωB97M-V against r²SCAN+rVV10": {"on_each_member's_sign": {"agree": 3, "disagree": 0}, "on_each_pair's_order": {"agree": 3, "disagree": 0}, "mean_difference": -0.15, "mean_absolute_difference_as_percent_of_the_mean_size": 6.7, "mean_absolute_difference_in_changes_between_members_as_percent_of_their_mean_size": 4.8}, "RPBE against r²SCAN+rVV10": {"on_each_member's_sign": {"agree": 2, "disagree": 1}, "on_each_pair's_order": {"agree": 2, "disagree": 1}, "mean_difference": -1.78, "mean_absolute_difference_as_percent_of_the_mean_size": 79.8, "mean_absolute_difference_in_changes_between_members_as_percent_of_their_mean_size": 36.7}}}]}